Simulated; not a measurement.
{"formula": "BaNiSn2", "space_group": "R-3m", "property": "electric field gradients and quadrupole couplings", "method": {"name": "r²SCAN", "program": "our DFT code", "known_error": "In our tests on 74 crystals, 83 quadrupole couplings of various elements lay typically 10% from the measured ones, and within 25% four times in five, though small ones can be far off."}, "notes": ["The gradients are for atoms at rest. Vzz is the tensor's principal value of largest size. A coupling is the size of eQVzz/h, for the isotope's tabulated quadrupole moment Q (Stone, IAEA, INDC(NDS)-0833, 2021).", "Spin–orbit coupling is left out, which can move the gradients at and beside Sn. In our tests it moved some heavy elements' by next to nothing, and Bi's in Bi₂Se₃ by over half.", "The gradient at Ni is less sure than the known error says. In our repeats of gradients over 0.3 × 10²¹ V/m² that passed our other checks, our DFT code's and VASP's sizes differed by over a quarter at 17 of 48 sites of Ni and 12 of 44 of Ir, against 4% of all others."], "caution": "Some of these results are doubtful; see the notes after them.", "values": {"sites": {"Ba": {"Vzz_1e21_V_per_m2": -0.17, "asymmetry": 0.0, "Vzz_axis": "along c", "isotope": "137Ba", "quadrupole_coupling_size_MHz": 0.975, "highest_NQR_line_MHz": 0.488}, "Ni": {"Vzz_1e21_V_per_m2": -1.68, "asymmetry": 0.0, "isotope": "61Ni", "quadrupole_coupling_size_MHz": 6.58, "highest_NQR_line_MHz": 3.29}, "Sn": {"Vzz_1e21_V_per_m2": null}}}, "structure": {"cell": {"a": 4.386, "c": 19.547}, "sites": [["Ba", "3a", 0, 0, 0], ["Ni", "3b", 0, 0, 0.5], ["Sn", "6c", 0, 0, 0.2098]], "relaxed_in": "r²SCAN", "starting_structure": "a calculated one from the Alexandria database"}, "ground_state": {"method": "r²SCAN", "program": "our DFT code", "energy_above_hull_meV_per_atom": 53, "magnetic_order": "none"}, "notes_on_the_results": {"notes": ["In 10²¹ V/m², Vzz comes out as +0.08 (asymmetry 0.00) at Sn. That isn't given as a value, since it changes much with the k-points.", "At Ba, a coarser mesh of k-points changes the gradient by 15%.", "At Ni, a coarser mesh of k-points may change the gradient by up to a quarter, or by 0.04 × 10²¹ V/m² where it is small.", "The remaining notes are on the crystal's structure and ground state.", "Another structure of this formula, one built by analogy with a form of SrNiSn₂, in space group Cmcm, lies 22 meV per atom below the crystal."]}, "run_times": {"this_property": ["Our DFT code, r²SCAN single point with electric field gradients, 2 runs (4 atoms): 14 s (10,584 k-points) and 14 s (4,000 k-points) on 16 vCPUs."]}}